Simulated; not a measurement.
{"formula": "SrLa2AlN", "space_group": "P4/mmm", "property": "optical response and colour of a metal", "method": {"name": "r²SCAN+rVV10", "program": "dft", "known_error": "In our tests on 21 metals, its reflectance near 633 nm missed the measured one by 4 percentage points in the median, but by 19 to 28 in copper, TiN and AuAl₂, and in an earlier test by 38 in VN."}, "notes": ["The spectrum is that of independent particles, without local fields or spin–orbit coupling. The free electrons' damping isn't calculated, but taken as 0.1 eV. The transitions between bands are smeared by 0.1 eV, and their lifetimes, which would smooth peaks and dips, are left out.", "A reflectance is a flat surface's at normal incidence, and the colour is that of its mirror reflection in daylight. They and ε are means over polarisations. The film is free-standing and has that mean ε, and the sunlight is AM1.5G. The sphere is far smaller than the wavelength, and a value for a range is a mean over photon energy.", "r²SCAN+rVV10 misplaces the f levels of La, so the transitions from or to them are unreliable.", "The lowest plasmon is taken as the first energy at which ε₁ rises through zero with an ε₂ under 2, or under 5 if that zero is sharp. The strongest peak of energy loss can lie far higher. Over 8 eV ε₁ often grazes zero, so the plasmon can be many eV wide, and another zero could have counted. Its energy hasn't been tested against measurement."], "values": {"unscreened_plasma_energy_of_free_electrons_eV": 2.1, "polarisation_of_plasmon_and_onset": "none, as they are those of the mean ε", "lowest_plasmon_eV": 10.91, "interband_onset_eV": null, "reflectance_percent": {"450 nm": 46, "550 nm": 48, "633 nm": 52, "650 nm": 51}, "permittivity_at_633_nm": {"ε1": 0.61, "ε2": 19}, "interband_ε2": {"0.5 eV": 24, "0.75 eV": 16, "1 eV": 18, "1.25 eV": 20, "1.5 eV": 18, "2 eV": 18, "3 eV": 7.7, "5 eV": 6.2}, "colour_CIELAB": {"L*": 76, "a*": 2, "b*": 4, "C*": 4}, "sunlight_absorbed_by_an_opaque_piece_percent": 52, "daylight_through_a_10_nm_film_percent": 32, "width_of_hyperbolic_range_eV": 0.0, "absorption_of_a_small_sphere_in_water_um2_per_um3": {"400 to 700 nm": 22, "700 to 1350 nm": 5.7}, "mean_interband_ε2_from_800_to_2500_nm": 18}, "structure": {"cell": {"a": 5.091, "c": 5.18}, "sites": [["Sr", "1a", 0, 0, 0], ["La", "2e", 0, 0.5, 0.5], ["Al", "1c", 0.5, 0.5, 0], ["N", "1b", 0, 0, 0.5]], "relaxed_in": "r²SCAN+rVV10", "starting_structure": "a calculated one from the Alexandria database"}, "ground_state": {"method": "r²SCAN+rVV10", "program": "dft", "energy_above_hull_meV_per_atom": 58, "magnetic_order": "none"}, "notes_on_the_results": {"notes": ["The free electrons' plasma energy is 2.10 eV (2.1 across c and 2.2 along c). The mean ε₁ first rises through zero at 0.55 eV, but with an ε₂ of 25 that is too damped to count as a plasmon. The lowest zero that is sharp, or has little loss, is the plasmon at 10.91 eV. By axis, the lowest plasmons are: none under 8 eV (a zero at 0.57 eV is too damped) across c and 7.26 eV (a zero at 0.50 eV is too damped) along c.", "Up to 8 eV, the mean ε₂ of the transitions between bands has a local peak of 6.8 at 4.5 eV. It is already over 1 at 0.3 eV, the lowest energy that is looked at, so no onset is given. A clear window, in which it stays under 1 just above the plasmon, is looked for only where the plasmon lies under 5 eV.", "At 633 nm, by axis, ε is 1.0 + 18i across c and −0.17 + 19i along c.", "Between 0.5 and 5 eV, a small sphere of it in water absorbs with its most prominent peak at 3.68 eV, where its cross-section for each volume is 54 μm² per μm³ and ε is −2.8 + 6.6i for the polarisation that absorbs most. By 5 eV that cross-section has risen further, to 71. The sphere's plasmon needs ε₁ near −3.5 and a small ε₂.", "From 4.32 eV to 5.13 eV, ε₁ is negative for one polarisation and positive for another, and that is the widest of several such stretches. But to count as hyperbolic it has to be larger in size than ε₂ in both, and no such range is 0.05 eV wide. Within that stretch it comes nearest at 4.56 eV, where ε is 1.0 + 7.0i across c and −0.96 + 6.2i along c."]}, "run_times": {"this_property": ["r²SCAN+rVV10 single point with independent-particle optics (5 atoms, 432 k-points, 88 bands, k·p interpolation between the k-points): 56 s on 4 vCPUs (Intel Xeon)."]}}